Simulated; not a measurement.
{"formula": "Ca3YZr2N6", "space_group": "C2/m", "property": "Bader charges", "method": {"name": "r²SCAN, with Bader's analysis of the density", "program": "our DFT code", "known_error": "In our tests on over 100 crystals, our DFT code's and VASP's mean charges of an element differed by 0.01 e in the median, and by about 0.3 e at most, in perchlorates, where our DFT code's match a calculation with all the electrons."}, "notes": ["A Bader charge is not an oxidation state: in a salt it's usually smaller, and in an alloy it also counts how the atoms share the space.", "Our own script averages the atoms' charges, and gives any maximum of the density on a bond between two like atoms of a non-metal or metalloid to those atoms.", "Electrons between the atoms, as in an electride, count as an atom's unless the density has a maximum there."], "structure": {"cell": {"a": 5.837, "b": 10.113, "c": 5.951, "beta": 109.12}, "sites": [["Ca", "2a", 0, 0, 0], ["Ca", "4g", 0, 0.333, 0], ["Y", "2d", 0, 0.5, 0.5], ["Zr", "4h", 0, 0.167, 0.5], ["N", "4i", 0.2243, 0, 0.7207], ["N", "8j", 0.2477, 0.3253, 0.7189]], "relaxed_in": "r²SCAN", "starting_structure": "a calculated one from the Alexandria database"}, "values": {"mean_charges_e": {"Ca": 1.44, "Y": 1.98, "Zr": 2.3, "N": -1.82}, "mean_basin_volumes_Å3": {"Ca": 11.8, "Y": 12.6, "Zr": 11.1, "N": 15.9}}, "ground_state": {"method": "r²SCAN", "program": "our DFT code", "energy_above_hull_meV_per_atom": 60, "magnetic_order": "none"}, "notes_on_the_results": {"notes": ["The remaining notes are on the crystal's structure and ground state.", "The ground state's Fermi level lies about 0.5 eV below a gap of about 1.2 eV, with 1 hole between them for every 12 atoms."]}, "run_times": {"this_property": ["Our DFT code, r²SCAN single point with Bader charges (12 atoms, 576 k-points): 15 s on 16 vCPUs (AMD EPYC)."]}}